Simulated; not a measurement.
{"material": "ZrO2, as a (111) film at 0% biaxial strain", "series": ["Fluorite oxides, in a cell of 32 formula units, as a (111) film at 0% strain: the host changes", "ZrO2, in a cell of 32 formula units, as a film at 0% strain: the film's plane changes", "ZrO2, in a cell of 32 formula units, as a (111) film: the strain changes"], "method": "Plane-wave PAW DFT in our DFT code, with static nuclei, in a neutral periodic cell of 32 formula units, Zr32O64. Structures were searched with the learned potential PET-MAD, which also proposed the steps, and relaxed on r²SCAN+rVV10's forces at the k-point (¼, ¼, ¼). Values in r²SCAN, PBEsol and LDA are each relaxed again in that functional, on its own lattice, and HSE06's are single points on the r²SCAN+rVV10 structures. Energies, gaps and charges are taken on four k-points that include Γ, after a search for lower electronic states, which also tries spin in the main method, and in the others if the gap is narrow. A gap is between the last filled and the first empty level there, a defect's included. The smooth cutoff is centred at 570 eV, or 510 eV in HSE06. The film is a bulk cell with no surfaces, whose plane is held at this strain from the same composition's stress-free polar phase (positive is tensile). It can stretch and shear out of that plane. The polar phase's long axis is a, its polar and spacer layers alternate along b, and its polar axis is c. Space groups are those of the pure oxides. The starting state was tested for a plateau by relaxing its atoms further, towards 0.001 eV/Å, and then its cell if they moved, and any fall of over 0.5 meV per formula unit was kept. The reversed states and any minimum on a route weren't tested so. Coordinations are Hoppe's effective ones, with their weighted bond lengths. Uniform reversal is a climbing elastic band on which the rows of anions along c are held in step, as is the ions' net shift along a and b. The atoms are otherwise free. A barrier is its top over the starting state. That top wasn't tested for a second unstable direction, so a lower way may lie beside it. The polarisation is half the charge that a reversal moves along c, by Berry phases. Those phases, and the images' and the reversed state's energies, are at (¼, ¼, ¼). The steepest slope is the field along c at which the band's own path would run downhill throughout. Nothing is relaxed in a field, so it only estimates the intrinsic coercive field. Real films switch by nuclei and moving walls, at lower fields. The free path holds no atoms, and its barrier depends on the cell's size. It was searched with PET-MAD, on which its way between the saddles rests. The other methods have only the saddle that is highest in the main one.", "known_errors": ["The checks against measurements give mean differences, for r²SCAN+rVV10 unless another method is named. Our marks were set beforehand. A value's is in brackets, and changes between compositions or stresses have to be within 50% of their size, with 80% going the right way.", "The polarisation by the tetragonal route, against spontaneous ones inferred from Y-doped HfO2 films: 12% off on 3 values (mark 20%). This met our marks.", "That polarisation, against √3 times the remanent one of (111) HfO2 films with Ce, Y or Zr: 2.1 times as large on 5 values (mark 20%); the changes are 46% off; 2 of 2 go the right way. This missed our marks. A remanent value counts only the part of a film that is polar and switches.", "The steepest slope of a uniform reversal's energy against its polarisation, on the route where it's least, against the coercive fields along c of (111) HfO2 films with Ce, Y or Zr: 7.7 times as large on 5 values (mark 50%). This missed our marks. Films switch by nuclei and moving walls.", "Barriers have no measured values. Other dopants weren't checked, nor the effects of vacancies or strain.", "VASP's r²SCAN+rVV10 differs by 4% on 22 barriers (of 74 meV per formula unit on average).", "In undoped crystals, on 24 barriers (of 106 meV per formula unit on average), the differences from the RPA are 5% for r²SCAN+rVV10, 7% for r²SCAN, 5% for PBEsol, 9% for LDA and 12% for HSE06.", "The free path is searched twice, the second time harder, and the lower sound one is kept. ", "Our DFT code warns that the Berry phases' mesh is coarse, but 2×2×4 k-points changed 15 polarisations by 0.3% at most.", "Another quasi-random arrangement of the dopants changed 48 uniform barriers by 11% on average, and 37 meV per formula unit at most."], "starting_state": {"r²SCAN+rVV10": {"a_b_c_A": [5.271, 5.061, 5.083], "volume_per_cation_site_A3": 33.89, "by_element": {"Zr": {"coordination": 6.8, "bond_A": 2.147, "bader_charge_e": 2.69}, "O": {"coordination": 3.4, "bond_A": 2.145, "bader_charge_e": -1.35}}, "mean_anion_shifts_from_fluorite_A": {"tetragonal_along_a": 0.358, "polar_along_c": 0.288, "antipolar_along_c": 0.281}, "mean_stress_in_the_plane_GPa": -0.1}, "gap_eV": {"r²SCAN+rVV10": 4.4, "HSE06": 5.52}}, "uniform_reversal": {"by the tetragonal structure": {"motion": "The threefold oxygens go back through their fluorite sites, and the same layers end polar.", "barrier_meV_per_formula_unit": {"r²SCAN+rVV10": 42.7, "r²SCAN": 41.2, "PBEsol": 42.0, "LDA": 39.8, "HSE06": 41.2}, "polarisation_uC_per_cm2": {"r²SCAN+rVV10": 53.7, "r²SCAN": 51.7, "PBEsol": 54.5, "LDA": 56.4}, "steepest_slope_as_a_field_there_and_back_MV_per_cm": {"r²SCAN+rVV10": [11.0, 11.0], "r²SCAN": [10.8, 10.6], "PBEsol": [10.8, 10.8], "LDA": [11.2, 11.2]}, "reversed_state's_energy_meV_per_formula_unit": {"r²SCAN+rVV10": 0.0, "r²SCAN": 0.0, "PBEsol": 0.0, "LDA": 0.0}, "r²SCAN+rVV10": {"tetragonal_minimum": "yes", "polarisation_normal_to_the_film_uC_per_cm2": 31.3, "anions'_mean_travel_against_the_cations_A": 0.577, "effective_charge_of_an_anion_over_that_travel_e": -1.97, "images": {"charge_switched_uC_per_cm2": [0.0, 7.3, 14.5, 21.8, 29.2, 40.1, 54.1, 67.6, 78.5, 85.8, 92.9, 100.0, 107.4], "energy_meV_per_formula_unit": [0.0, 7.2, 22.9, 37.6, 42.8, 35.4, 27.7, 35.5, 42.6, 37.2, 22.7, 7.2, 0.0], "largest_force_left_eV_per_A": 0.04}}, "top": {"r²SCAN+rVV10": {"a_b_c_A": [5.247, 5.083, 5.092], "angles_deg": [89.6, 90.2, 90.0], "volume_per_cation_site_A3": 33.95, "by_element": {"Zr": {"coordination": 6.3, "bond_A": 2.136, "bader_charge_e": 2.69}, "O": {"coordination": 3.2, "bond_A": 2.135, "bader_charge_e": -1.35}}, "mean_anion_shifts_from_fluorite_A": {"tetragonal_along_a": 0.306, "polar_along_c": 0.123, "antipolar_along_c": 0.089}, "mean_stress_in_the_plane_GPa": -0.5}, "gap_eV": {"r²SCAN+rVV10": 4.69, "HSE06": 5.82}}}, "with the layers changing roles": {"motion": "The spacer layers turn polar as the polar ones turn into spacers. Halfway is the Pbcn structure, or the tetragonal one where the antipolar shift vanishes.", "barrier_meV_per_formula_unit": {"r²SCAN+rVV10": 42.6, "r²SCAN": 41.1, "PBEsol": 42.0, "LDA": 39.8, "HSE06": 41.2}, "polarisation_uC_per_cm2": {"r²SCAN+rVV10": 53.7, "r²SCAN": 51.7, "PBEsol": 54.5, "LDA": 56.4}, "steepest_slope_as_a_field_there_and_back_MV_per_cm": {"r²SCAN+rVV10": [10.9, 10.9], "r²SCAN": [10.2, 10.6], "PBEsol": [10.7, 11.4], "LDA": [11.1, 11.1]}, "reversed_state's_energy_meV_per_formula_unit": {"r²SCAN+rVV10": 0.0, "r²SCAN": 0.0, "PBEsol": 0.0, "LDA": 0.0}, "antipolar_shift_near_halfway_A": {"r²SCAN+rVV10": 0.0, "r²SCAN": 0.0, "PBEsol": 0.0, "LDA": 0.0}, "r²SCAN+rVV10": {"polarisation_normal_to_the_film_uC_per_cm2": 31.3, "anions'_mean_travel_against_the_cations_A": 0.577, "effective_charge_of_an_anion_over_that_travel_e": -1.97, "images": {"charge_switched_uC_per_cm2": [0.0, 6.0, 12.1, 18.2, 24.5, 29.4, 40.3, 53.8, 66.3, 78.1, 82.7, 89.3, 95.4, 101.4, 107.4], "energy_meV_per_formula_unit": [0.0, 5.1, 17.3, 31.1, 40.8, 42.7, 35.2, 27.7, 35.3, 42.7, 40.8, 31.0, 17.1, 5.1, 0.0], "largest_force_left_eV_per_A": 0.07}}, "top": {"r²SCAN+rVV10": {"a_b_c_A": [5.247, 5.084, 5.092], "angles_deg": [89.6, 90.2, 90.0], "volume_per_cation_site_A3": 33.95, "by_element": {"Zr": {"coordination": 6.3, "bond_A": 2.136, "bader_charge_e": 2.69}, "O": {"coordination": 3.2, "bond_A": 2.136, "bader_charge_e": -1.35}}, "mean_anion_shifts_from_fluorite_A": {"tetragonal_along_a": 0.306, "polar_along_c": 0.122, "antipolar_along_c": 0.088}, "mean_stress_in_the_plane_GPa": -0.4}, "gap_eV": {"r²SCAN+rVV10": 4.69, "HSE06": 5.82}}}, "across the cation planes": {"motion": "The threefold oxygens go on through a plane of cations, by the Pbcm structure. That moves charge the opposite way to the other two routes.", "barrier_meV_per_formula_unit": {"r²SCAN+rVV10": 133.0, "r²SCAN": 145.4, "PBEsol": 138.3, "LDA": 137.2, "HSE06": 166.5}, "polarisation_uC_per_cm2": {"r²SCAN+rVV10": 66.4, "r²SCAN": 67.8, "PBEsol": 66.2, "LDA": 66.1}, "steepest_slope_as_a_field_there_and_back_MV_per_cm": {"r²SCAN+rVV10": [13.9, 13.9], "r²SCAN": [14.7, 14.7], "PBEsol": [14.6, 14.6], "LDA": [14.9, 14.9]}, "reversed_state's_energy_meV_per_formula_unit": {"r²SCAN+rVV10": 0.0, "r²SCAN": 0.0, "PBEsol": 0.0, "LDA": 0.0}, "r²SCAN+rVV10": {"polarisation_normal_to_the_film_uC_per_cm2": 38.7, "anions'_mean_travel_against_the_cations_A": 0.694, "effective_charge_of_an_anion_over_that_travel_e": -2.02, "images": {"charge_switched_uC_per_cm2": [0.0, 8.4, 19.5, 33.5, 49.4, 66.4, 83.5, 99.4, 113.4, 124.5, 132.8], "energy_meV_per_formula_unit": [0.0, 8.4, 35.2, 76.1, 115.8, 132.7, 115.7, 76.0, 35.1, 8.4, 0.0], "largest_force_left_eV_per_A": 0.03}}, "top": {"r²SCAN+rVV10": {"a_b_c_A": [5.305, 5.011, 5.009], "angles_deg": [91.4, 90.4, 90.1], "volume_per_cation_site_A3": 33.28, "by_element": {"Zr": {"coordination": 6.0, "bond_A": 2.127, "bader_charge_e": 2.68}, "O": {"coordination": 3.0, "bond_A": 2.113, "bader_charge_e": -1.34}}, "mean_anion_shifts_from_fluorite_A": {"tetragonal_along_a": 0.368, "polar_along_c": 0.626, "antipolar_along_c": 0.626}, "mean_stress_in_the_plane_GPa": 1.8}, "gap_eV": {"r²SCAN+rVV10": 4.5, "HSE06": 5.53}}}}, "easiest_uniform_route": {"r²SCAN+rVV10": "with the layers changing roles or by the tetragonal structure (within 2 meV)", "r²SCAN": "with the layers changing roles or by the tetragonal structure (within 2 meV)", "PBEsol": "by the tetragonal structure or with the layers changing roles (within 2 meV)", "LDA": "by the tetragonal structure or with the layers changing roles (within 2 meV)", "HSE06": "by the tetragonal structure or with the layers changing roles (within 2 meV)"}, "lowest_free_path_found": {"search": "PET-MAD relaxed 14 paths, towards 3 reversed states. The one that was kept, by its r²SCAN+rVV10 top, began as the route with the layers changing roles, taken as a moving front. It has 2 high summits in PET-MAD, of which r²SCAN+rVV10 refined 1.", "barrier_meV_per_formula_unit": {"r²SCAN+rVV10": 42.4, "r²SCAN": 41.0, "PBEsol": 41.7, "LDA": 39.4, "HSE06": 40.9}, "r²SCAN+rVV10": {"barrier_eV_per_cell": 1.36, "barrier_over_the_lowest_uniform_one": 1.0, "rows_of_oxygen_at_the_top": {"under a fifth of the way": 0, "on their way": 8, "over four fifths of the way": 8}}, "top": {"r²SCAN+rVV10": {"a_b_c_A": [5.245, 5.087, 5.095], "angles_deg": [89.6, 90.2, 90.0], "volume_per_cation_site_A3": 33.99, "by_element": {"Zr": {"coordination": 6.3, "bond_A": 2.136, "bader_charge_e": 2.69}, "O": {"coordination": 3.2, "bond_A": 2.136, "bader_charge_e": -1.35}}, "mean_anion_shifts_from_fluorite_A": {"tetragonal_along_a": 0.307, "polar_along_c": -0.126, "antipolar_along_c": 0.091}, "mean_stress_in_the_plane_GPa": -0.2}, "gap_eV": {"r²SCAN+rVV10": 4.69, "HSE06": 5.82}}}, "changes": {"from": "ZrO2, stress-free", "the barrier to uniform reversal by the tetragonal structure, in meV per formula unit": {"r²SCAN+rVV10": 0.5, "r²SCAN": 0.4, "PBEsol": 0.5, "LDA": 0.8, "HSE06": 0.1, "methods_agree_on_the_sign": "too close to tell"}, "the barrier to uniform reversal with the layers changing roles, in meV per formula unit": "Not compared, as the two cases' bands pass by different structures halfway.", "the barrier to uniform reversal across the cation planes, in meV per formula unit": {"r²SCAN+rVV10": 3.9, "r²SCAN": 3.0, "PBEsol": 3.5, "LDA": 6.5, "HSE06": 2.7, "methods_agree_on_the_sign": "yes"}, "the barrier on the lowest free path found, in meV per formula unit": {"r²SCAN+rVV10": 0.2, "r²SCAN": 0.2, "PBEsol": 0.1, "LDA": 1.1, "HSE06": 0.0, "methods_agree_on_the_sign": "too close to tell", "note": "The two paths lead to different reversed states, by different routes, which the methods can rank differently. The two paths differ in kind, as only one has its rows in step at its top."}, "the polarisation that reverses by the tetragonal structure, in μC/cm²": {"r²SCAN+rVV10": 0.0, "r²SCAN": 0.0, "PBEsol": 0.0, "LDA": 0.0, "methods_agree_on_the_sign": "too close to tell"}, "the polarisation that reverses across the cation planes, in μC/cm²": {"r²SCAN+rVV10": -0.1, "r²SCAN": 0.0, "PBEsol": 0.0, "LDA": 0.0, "methods_agree_on_the_sign": "too close to tell"}}, "r²SCAN+rVV10_structure_at_the_top_with_the_layers_changing_roles": {"cell_A": [[10.494, 0.046, 0.018], [-0.048, 10.168, 0.018], [-0.048, 0.046, 10.184]], "fractional_positions": {"Zr": "0.0060 0.0032 0.0108; 0.0060 0.0032 0.5108; 0.9935 0.2474 0.2610; 0.9935 0.2474 0.7610; 0.0060 0.5032 0.0108; 0.0060 0.5032 0.5108; 0.9935 0.7474 0.2610; 0.9935 0.7474 0.7610; 0.2439 0.0026 0.2610; 0.2439 0.0026 0.7610; 0.2565 0.2468 0.0108; 0.2565 0.2468 0.5108; 0.2439 0.5026 0.2610; 0.2439 0.5026 0.7610; 0.2565 0.7468 0.0108; 0.2565 0.7468 0.5108; 0.5060 0.0032 0.0108; 0.5060 0.0032 0.5108; 0.4935 0.2474 0.2610; 0.4935 0.2474 0.7610; 0.5060 0.5032 0.0108; 0.5060 0.5032 0.5108; 0.4935 0.7474 0.2610; 0.4935 0.7474 0.7610; 0.7439 0.0026 0.2610; 0.7439 0.0026 0.7610; 0.7565 0.2468 0.0108; 0.7565 0.2468 0.5108; 0.7439 0.5026 0.2610; 0.7439 0.5026 0.7610; 0.7565 0.7468 0.0108; 0.7565 0.7468 0.5108", "O": "0.1470 0.1328 0.1393; 0.1034 0.1327 0.3892; 0.1470 0.1328 0.6393; 0.1034 0.1327 0.8892; 0.0886 0.3882 0.1566; 0.1610 0.3880 0.4066; 0.0886 0.3882 0.6566; 0.1610 0.3880 0.9066; 0.1470 0.6328 0.1393; 0.1034 0.6327 0.3892; 0.1470 0.6328 0.6393; 0.1034 0.6327 0.8892; 0.0886 0.8882 0.1566; 0.1610 0.8880 0.4066; 0.0886 0.8882 0.6566; 0.1610 0.8880 0.9066; 0.3972 0.1172 0.1392; 0.3531 0.1173 0.3892; 0.3972 0.1172 0.6392; 0.3531 0.1173 0.8892; 0.3384 0.3618 0.1566; 0.4113 0.3620 0.4066; 0.3384 0.3618 0.6566; 0.4113 0.3620 0.9066; 0.3972 0.6172 0.1392; 0.3531 0.6173 0.3892; 0.3972 0.6172 0.6392; 0.3531 0.6173 0.8892; 0.3384 0.8618 0.1566; 0.4113 0.8620 0.4066; 0.3384 0.8618 0.6566; 0.4113 0.8620 0.9066; 0.6470 0.1328 0.1393; 0.6034 0.1327 0.3892; 0.6470 0.1328 0.6393; 0.6034 0.1327 0.8892; 0.5886 0.3882 0.1566; 0.6610 0.3880 0.4066; 0.5886 0.3882 0.6566; 0.6610 0.3880 0.9066; 0.6470 0.6328 0.1393; 0.6034 0.6327 0.3892; 0.6470 0.6328 0.6393; 0.6034 0.6327 0.8892; 0.5886 0.8882 0.1566; 0.6610 0.8880 0.4066; 0.5886 0.8882 0.6566; 0.6610 0.8880 0.9066; 0.8972 0.1172 0.1392; 0.8531 0.1173 0.3892; 0.8972 0.1172 0.6392; 0.8531 0.1173 0.8892; 0.8384 0.3618 0.1566; 0.9113 0.3620 0.4066; 0.8384 0.3618 0.6566; 0.9113 0.3620 0.9066; 0.8972 0.6172 0.1392; 0.8531 0.6173 0.3892; 0.8972 0.6172 0.6392; 0.8531 0.6173 0.8892; 0.8384 0.8618 0.1566; 0.9113 0.8620 0.4066; 0.8384 0.8618 0.6566; 0.9113 0.8620 0.9066"}}, "run_times": ["tighter r²SCAN+rVV10 relaxations of the phases in our DFT code, 6 runs (96 atoms): 43 to 201 s each on 8 vCPUs (AMD EPYC, Intel Xeon).", "one route's r²SCAN+rVV10 relaxations and elastic bands in our DFT code, with starts and steps from PET-MAD, 3 runs (96 atoms): 590 to 1,907 s each on 4 vCPUs (AMD EPYC).", "a search for paths with PET-MAD, and its r²SCAN+rVV10 saddles in our DFT code (96 atoms): 868 s on 8 vCPUs (AMD EPYC).", "a search for paths with PET-MAD, and its r²SCAN+rVV10 saddles in our DFT code (96 atoms): 820 s on 16 vCPUs (AMD EPYC).", "r²SCAN+rVV10 single points in our DFT code, with a search for lower electronic states and Bader charges (96 atoms): 478 s on 16 vCPUs (AMD EPYC).", "the phases, bands and saddle relaxed again in r²SCAN, in our DFT code, with steps from PET-MAD (96 atoms): 1,188 s on 8 vCPUs (AMD EPYC).", "tighter r²SCAN relaxations of the phases in our DFT code (96 atoms): 196 s on 8 vCPUs (AMD EPYC).", "r²SCAN single points in our DFT code, with a search for lower electronic states (96 atoms): 223 s on 16 vCPUs (AMD EPYC).", "the phases, bands and saddle relaxed again in PBEsol, in our DFT code, with steps from PET-MAD (96 atoms): 767 s on 8 vCPUs (AMD EPYC).", "tighter PBEsol relaxations of the phases in our DFT code (96 atoms): 138 s on 8 vCPUs (AMD EPYC).", "PBEsol single points in our DFT code, with a search for lower electronic states (96 atoms): 60 s on 16 vCPUs (AMD EPYC).", "the phases, bands and saddle relaxed again in LDA, in our DFT code, with steps from PET-MAD (96 atoms): 851 s on 8 vCPUs (AMD EPYC).", "tighter LDA relaxations of the phases in our DFT code (96 atoms): 290 s on 8 vCPUs (Intel Xeon).", "LDA single points in our DFT code, with a search for lower electronic states (96 atoms): 82 s on 16 vCPUs (AMD EPYC).", "HSE06 single points in our DFT code, with a search for lower electronic states (96 atoms): 68 s on one H200.", "r²SCAN+rVV10 single points in our DFT code, with a search for lower electronic states and Berry phases (96 atoms): 657 s on 16 vCPUs (AMD EPYC).", "r²SCAN single points in our DFT code, with a search for lower electronic states and Berry phases (96 atoms): 640 s on 16 vCPUs (AMD EPYC).", "PBEsol single points in our DFT code, with a search for lower electronic states and Berry phases (96 atoms): 170 s on 16 vCPUs (AMD EPYC).", "LDA single points in our DFT code, with a search for lower electronic states and Berry phases (96 atoms): 140 s on 16 vCPUs (AMD EPYC)."]}